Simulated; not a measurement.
{"formula": "KRh2SbAs", "space_group": "I4mm", "property": "plasma frequency and Fermi velocity", "method": {"name": "r²SCAN", "program": "The DFT code and BoltzTraP2 26.3.1", "known_error": "In our tests on 28 metals, its plasma frequencies missed the measured ones by 13% in the median and were mostly too high, most of all in the magnets Fe and FeSn, at 1.7 and 2.6 times the measured."}, "notes": ["BoltzTraP2 interpolated the bands from 161 irreducible k-points. The sums over the Fermi surface are at 300 K, without spin–orbit coupling. The plasma frequency is Drude's, unscreened. All electrons are taken to have one mean free path λ, which isn't calculated. Correlations that make electrons heavier are left out."], "structure": {"cell": {"a": 4.074, "c": 14.08}, "sites": [["K", "2a", 0, 0, 0], ["Rh", "4b", 0, 0.5, 0.2271], ["Sb", "2a", 0, 0, 0.3414], ["As", "2a", 0, 0, 0.6356]], "relaxed_in": "r²SCAN", "starting_structure": "a calculated one from the Open Quantum Materials Database"}, "values": {"plasma_frequency_eV": 3.22, "rms_fermi_velocity_1e5_m_per_s": 5.59, "resistivity_times_mean_free_path_1e-16_ohm_m2": 27.3, "lowest_plasma_frequency_eV": 1.35, "highest_plasma_frequency_eV": 3.82, "resistivity_times_mean_free_path_along_best_axis_1e-16_ohm_m2": 19.3, "resistivity_times_mean_free_path_along_worst_axis_1e-16_ohm_m2": 157}, "ground_state": {"method": "r²SCAN", "program": "dft", "energy_above_hull_meV_per_atom": 0, "magnetic_order": "none"}, "notes_on_the_results": {"notes": ["The plasma frequency is 3.82 eV in the ab plane and 1.35 along c, with a root mean square of 3.22. On their own k-mesh, these sums have 0.30 states per eV and atom at the Fermi level.", "The resistivity times λ is 19.3 × 10⁻¹⁶ Ω m² in the ab plane and 157 along c, with a harmonic mean of 27.3."]}, "run_times": {"this_property": ["r²SCAN single point with band energies, 3 runs (5 atoms, 400 k-points): from 10 s (bands at 161 k-points) to 13 s (bands at 320 k-points) on 4 vCPUs (AMD EPYC), summing to 35 s.", "BoltzTraP2, band interpolation and Boltzmann transport, 2 runs (5 atoms, 6 bands): 4 s (87 irreducible k-points) and 4 s (161 irreducible k-points) on 4 vCPUs (AMD EPYC).", "Together these used 2.9 vCPU-minutes."]}}